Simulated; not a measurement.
{"formula": "LiPb2InO6", "space_group": "R3", "property": "orbital make-up of the electronic states", "method": {"name": "r²SCAN, with Löwdin's projections of the states", "program": "our DFT code", "known_error": "In our tests on 61 crystals, our DFT code and VASP agreed within 0.05 eV on a centre and 1 point on a share nine times in ten, but another choice of orbitals often changes a share by 10 to 60% of itself, and typically moves a centre by 0.1 eV, or by 0.3 for an early metal's d and 0.7 for a metal's p."}, "notes": ["Our DFT code projects the states on free atoms' orbitals, made orthogonal by Löwdin's method, and our own script averages over energy, so counts and shares are approximate.", "A shell's centre is the mean energy of the middle 80% of its filled states, over all its element's atoms, and its marks are the means around their 10% and 90% points. Its count includes its share of the bonds, so a formally empty shell has one too.", "What a shell has below the lowest energy that is counted, as in the 2s bands of N, O and F, is left out, so its count can be short.", "Energies are from the valence-band top, and states are counted down to −12 eV, or −17 for Pb 6s and In 5s. A shell may have gaps between its marks, so its centre is a mean and needn't be a level. Weight in a distant band can pull a mark far out, and the centre too.", "The shares of the highest filled and the lowest empty state are means over any states that are degenerate with them. Those within 0.3 eV can differ, since a flatter band nearby can outweigh that state.", "The rest of the states lies in shells that aren't named, such as most elements' outer s, or in no orbital, as between the atoms. Most metals' empty p shells aren't projected on, so their neighbours' counts and shares take in part of that weight.", "These states are calculated without spin–orbit coupling, which would split In 5p and Pb 6p.", "The remaining notes are on the crystal's structure and ground state.", "The gap of an oxide of Zn, Cd, In or tetravalent Sn in r²SCAN is often half the real one."], "structure": {"cell": {"a": 5.512, "c": 14.606}, "sites": [["Li", "3a", 0, 0, 0], ["Pb", "3a", 0, 0, 0.2182], ["Pb", "3a", 0, 0, 0.7169], ["In", "3a", 0, 0, 0.5046], ["O", "9b", 0.002, 0.2965, 0.6102], ["O", "9b", 0.0018, 0.7018, 0.1117]], "relaxed_in": "r²SCAN", "starting_structure": "a calculated one from the Alexandria database"}, "values": {"filled_shells": {"Pb 6s": {"electrons_per_atom": 1.0, "centre_eV": -6.48, "lower_mark_eV": -7.8, "upper_mark_eV": -4.3}, "Pb 6p": {"electrons_per_atom": 0.9, "centre_eV": -2.84, "lower_mark_eV": -4.5, "upper_mark_eV": -1.3}, "In 5s": {"electrons_per_atom": 0.5, "centre_eV": -4.21, "lower_mark_eV": -5.5, "upper_mark_eV": -3.0}, "In 5p": {"electrons_per_atom": 0.7, "centre_eV": -2.52, "lower_mark_eV": -4.4, "upper_mark_eV": -1.1}, "O 2p": {"electrons_per_atom": 4.9, "centre_eV": -1.56, "lower_mark_eV": -4.4, "upper_mark_eV": -0.2}}, "shares_within_0.3_eV_of_the_valence_band_top_percent": {"O 2p": 96, "the rest": 3}, "shares_within_0.3_eV_of_the_conduction_band_bottom_percent": {"O 2p": 51, "Pb 6s": 21, "In 5s": 5, "In 5p": 1, "Pb 6p": 1, "the rest": 22}, "shares_of_the_highest_filled_state_percent": {"O 2p": 97, "the rest": 3}, "shares_of_the_lowest_empty_state_percent": {"O 2p": 48, "Pb 6s": 20, "In 5s": 6, "In 5p": 1, "the rest": 25}}, "ground_state": {"method": "r²SCAN", "program": "our DFT code", "energy_above_hull_meV_per_atom": 10, "magnetic_order": "none"}, "run_times": {"this_property": ["Our DFT code, r²SCAN single point with density of states (10 atoms, 7×7×7 k-mesh, 12×12×12 k-mesh for the density of states): 16 s on 16 vCPUs (AMD EPYC)."]}}